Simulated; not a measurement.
{"formula": "Sc2CuIn", "space_group": "P4/mmm", "property": "electric field gradients and quadrupole couplings", "method": {"name": "r²SCAN", "program": "dft", "known_error": "In our tests on 74 crystals, 83 quadrupole couplings of various elements lay typically 10% from the measured ones, and within 25% four times in five, though small ones can be far off."}, "notes": ["The gradients are for atoms at rest. Vzz is the tensor's principal value of largest size. A coupling is the size of eQVzz/h, for the isotope's tabulated quadrupole moment Q (Stone, IAEA, INDC(NDS)-0833, 2021).", "Spin–orbit coupling is left out, which can move the gradients at and beside In. In our tests it moved some heavy elements' by next to nothing, and Bi's in Bi₂Se₃ by over half."], "caution": "Some of these results are doubtful; see the notes after them.", "values": {"sites": {"Sc": {"Vzz_1e21_V_per_m2": 0.49, "asymmetry": 0.0, "isotope": "45Sc", "quadrupole_coupling_size_MHz": 2.61, "highest_NQR_line_MHz": 0.56}, "Cu": {"Vzz_1e21_V_per_m2": 2.08, "asymmetry": 0.0, "Vzz_axis": "along c", "isotope": "63Cu", "quadrupole_coupling_size_MHz": 11.1, "highest_NQR_line_MHz": 5.54}, "In": {"Vzz_1e21_V_per_m2": -7.64, "asymmetry": 0.0, "isotope": "115In", "quadrupole_coupling_size_MHz": 143, "highest_NQR_line_MHz": 23.8}}}, "structure": {"cell": {"a": 3.319, "c": 7.14}, "sites": [["Sc", "2g", 0, 0, 0.2177], ["Cu", "1c", 0.5, 0.5, 0], ["In", "1d", 0.5, 0.5, 0.5]], "relaxed_in": "r²SCAN", "starting_structure": "a calculated one from the Alexandria database"}, "ground_state": {"method": "r²SCAN", "program": "dft", "energy_above_hull_meV_per_atom": 27, "magnetic_order": "none"}, "notes_on_the_results": {"notes": ["By Löwdin's projections, Cu's d orbitals hold 9.68 electrons, and dxy + dx²−y² − (dxz + dyz)/2 − dz² is −0.02, with z along the axis of Vzz. These counts move charge from anions to cations, so they compare only between sites with like neighbours, and to about 0.03 electron. A positive imbalance makes Vzz more positive, but uneven p orbitals, which aren't counted, often outweigh it.", "At Sc and In, a coarser mesh of k-points may change the gradient by up to a quarter, or by 0.04 × 10²¹ V/m² where it is small.", "The remaining notes are on the crystal's structure and ground state.", "Learned potentials relaxed some other structures of this formula and put them higher, and DFT didn't calculate them, so one may still be lower."]}, "run_times": {"this_property": ["r²SCAN single point with electric field gradients (4 atoms, 12,672 k-points): 10 s on 16 vCPUs (AMD EPYC).", "r²SCAN single point with electric field gradients (4 atoms, 5,054 k-points): 30 s on 4 vCPUs (AMD EPYC).", "r²SCAN single point (4 atoms, 2,700 k-points): 21 s on 4 vCPUs (AMD EPYC).", "Together these used 6.1 vCPU-minutes."]}}